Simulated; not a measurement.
{"formula": "Gd7O12", "space_group": "R-3", "property": "magnetic moments under pressure", "method": {"name": "r²SCAN, from cells of slightly less and more volume with the shape and atoms relaxed, at 0 K", "program": "dft", "known_error": "In our tests of r²SCAN on three strongly magnetic metals, the net moment's fall with pressure was within 12% of the measured one in two of them, but three times too small in YFe₂, and in 29 crystals whose d ln m/d ln V was 1 or more, another meta-GGA found no magnetic order in half, and typically differed by a factor of two in the rest."}, "notes": ["The remaining notes are on the crystal's structure and ground state.", "Without a U, r²SCAN can turn an insulating oxide or halide with moments into a metal.", "r²SCAN can choose the wrong magnetic order in a metal."], "structure": {"cell": {"a": 10.128, "c": 9.418}, "sites": [["Gd", "3a", 0, 0, 0], ["Gd", "18f", 0.0475, 0.2581, 0.6507], ["O", "18f", 0.0373, 0.2206, 0.3987], ["O", "18f", 0.0457, 0.2161, 0.8921]], "relaxed_in": "r²SCAN", "starting_structure": "a guess, made by putting other elements into another crystal's structure, and relaxing or resizing it with learned potentials"}, "values": {"log_moment_slope_with_log_volume": 0.13, "hydrostatic_bulk_modulus_GPa": 138}, "ground_state": {"method": "r²SCAN", "program": "dft", "energy_above_hull_meV_per_atom": 99, "magnetic_order": "ferromagnetic"}, "notes_on_the_results": {"notes": ["With 2% less and more volume (steps of 0.02 in ln V), and the shape and atoms relaxed, in the same magnetic order, the pressure changes by +2.88 and −2.65 GPa, which is a bulk modulus of 138 GPa. Each 1% of volume changes a by 0.33% and c by 0.34%.", "The integral of the spin density's size, which is 2.73 μB per atom, changes by −0.26% when squeezed and by +0.25% when stretched, so d ln m/d ln V is 0.13. The net moment doesn't change."]}, "run_times": {"this_property": ["r²SCAN relaxation in a fixed cell, 5 runs (19 atoms, 325 k-points, spin-polarised): from 36 s (1 step) to 99 s (5 steps) on 16 vCPUs (AMD EPYC), summing to 5.3 min."]}}